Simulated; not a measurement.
{"formula": "Ti2RhPdGa2", "space_group": "P-6m2", "property": "plasma frequency and Fermi velocity", "method": {"name": "r²SCAN", "program": "The DFT code and BoltzTraP2 26.3.1", "known_error": "In our tests on 28 metals, its plasma frequencies missed the measured ones by 13% in the median and were mostly too high, most of all in the magnets Fe and FeSn, at 1.7 and 2.6 times the measured."}, "notes": ["BoltzTraP2 interpolated the bands from 480 irreducible k-points. The sums over the Fermi surface are at 300 K, without spin–orbit coupling. The plasma frequency is Drude's, unscreened. All electrons are taken to have one mean free path λ, which isn't calculated. Correlations that make electrons heavier are left out."], "structure": {"cell": {"a": 4.405, "c": 5.259}, "sites": [["Ti", "2g", 0, 0, 0.2412], ["Rh", "1c", "1/3", "2/3", 0], ["Pd", "1f", "2/3", "1/3", 0.5], ["Ga", "1d", "1/3", "2/3", 0.5], ["Ga", "1e", "2/3", "1/3", 0]], "relaxed_in": "r²SCAN", "starting_structure": "a calculated one from the Open Quantum Materials Database"}, "values": {"plasma_frequency_eV": 4.3, "rms_fermi_velocity_1e5_m_per_s": 4.64, "resistivity_times_mean_free_path_1e-16_ohm_m2": 12.8, "lowest_plasma_frequency_eV": 3.65, "highest_plasma_frequency_eV": 5.38, "resistivity_times_mean_free_path_along_best_axis_1e-16_ohm_m2": 8.35, "resistivity_times_mean_free_path_along_worst_axis_1e-16_ohm_m2": 17.5}, "ground_state": {"method": "r²SCAN", "program": "dft", "energy_above_hull_meV_per_atom": 7, "magnetic_order": "none"}, "notes_on_the_results": {"notes": ["The plasma frequency is 3.65 eV in the ab plane and 5.38 along c, with a root mean square of 4.30. On their own k-mesh, these sums have 0.48 states per eV and atom at the Fermi level.", "The resistivity times λ is 17.5 × 10⁻¹⁶ Ω m² in the ab plane and 8.35 along c, with a harmonic mean of 12.8."]}, "run_times": {"this_property": ["r²SCAN single point with band energies, 4 runs (6 atoms, 648 k-points): from 13 s (bands at 80 k-points) to 33 s (bands at 320 k-points) on 4 vCPUs (AMD EPYC), summing to 96 s.", "r²SCAN single point with band energies (6 atoms, 648 k-points, bands at 480 k-points): 9 s on 16 vCPUs (AMD EPYC).", "BoltzTraP2, band interpolation and Boltzmann transport, 3 runs (6 atoms, 7 bands): from 5 s (80 irreducible k-points) to 11 s (480 irreducible k-points) on 4 vCPUs (AMD EPYC), summing to 21 s.", "Together these used 10 vCPU-minutes."]}}